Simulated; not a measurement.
{"fragment": "H", "formula": "H", "covered_by": "CO*, 8 in the cell, or 7.8 a nm²", "face": "Ir(111)", "about": "Part of a network of reactions for the thermal atomic layer deposition of Ir on itself. The slab was cut from the crystal at rev-vdW-DF2's lattice (a = 3.859 Å), and is 11.1 Å thick, with its lowest 67% of atoms held. In rev-vdW-DF2's tests of this slab with Cl, CO and an adatom, a finer k-mesh than the energies' moved an energy of adsorption by up to 0.02 eV (1.0%), a wider cell (where the site was the same) by 0.05 eV (2.3%), and more held layers by 0.06 eV (2.9%), where the percentages are of those energies' mean size.", "method": "Plane-wave PAW DFT in our DFT code. rev-vdW-DF2 made the structures and vibrations, from starts that learned potentials proposed, and r²SCAN+rVV10, optB88-vdW and RPBE are single points on those structures. optB88-vdW is close kin to rev-vdW-DF2, so their agreement shows little. RPBE has no dispersion, so it binds large fragments too weakly, to the slab and to each other. A star marks what is adsorbed. Energies are electronic, with no zero-point energy unless they say so. PET-MAD ran with D3 dispersion. The slab is Ir96, with its lowest 64 atoms held, in a cell of 1.03 nm² by 27.5 Å, with a dipole correction. Its k-mesh is 2×2 shifted for structures and 3×3 shifted for energies, which are extrapolated from a Gaussian smearing of 0.2 eV. Each energy had a search for lower electronic states. rev-vdW-DF2's also tested for a magnet, and the other methods have spin only where it found one. In a bond or a structure the slab's atoms are marked (s) and the layer's (l), and z is from the slab's highest atom under the layer alone. Atoms count as bonded within 1.22 times the sum of their covalent radii plus 0.1 Å, and hollows of different stacking aren't told apart. Wavenumbers are with the slab held still, so by the reduced mass the stretch of a bond to one of its atoms is too low, by up to about half where that atom is much the lighter. The layer is held still too, so the stretch of a heavy atom's bond to one of its light atoms can be several times too low. The layer's copies are spectators, and whatever the equation names is added to them. Every structure has that same count, which stay whole on the slab but are arranged anew, and its energy is taken against the layer alone, as its own search arranged it, which needn't be the lowest way. What is added can squeeze the spectators into the rest of a small cell, which can cost more than on a wide face at this coverage. Only a metal atom that is added, bare or in a complex, may bond to spectators, and not if one of its ligands is their like. Any other bond to one counts as another species, and so as another step. Whether such a layer would form, or last at a process's temperature, isn't tested here.", "the_layer_alone_in_rev-vdW-DF2": {"copies_by_their_bonds": {"C to 1 Ir": 8}}, "known_errors": ["Against 9 binding energies of H, O and small molecules on Ru, Rh and Ir, derived from measurements, the mean absolute error was 0.33 eV (29% of the mean size) in rev-vdW-DF2, 0.49 (43%) in r²SCAN+rVV10, 0.33 (29%) in optB88-vdW and 0.29 (25%) in RPBE. In rev-vdW-DF2, all of them were too strong. RPBE's error is mostly that of NH₃ and two alkanes, which it binds too weakly or not at all. In rev-vdW-DF2, 7 differences between them of over 0.2 eV (0.61 on average) were 25% off, and 100% had the right sign. So rev-vdW-DF2 missed our pass mark (0.2 eV and 25%, with differences under 50% off and 85% right in sign). Trends between faces are barely tested. No measured case had a halogen, a precursor or a large ligand, or was on Mo or a compound.", "That check is of clean faces. Among spectators only two values were checked, water's binding among O on Ru and CO's barrier to burning among O on Rh (with 0.44 of a layer, against the measured 0.5), and the mean absolute error was 0.18 eV (20% of the mean size) in rev-vdW-DF2, 0.33 (37%) in r²SCAN+rVV10, 0.18 (21%) in optB88-vdW and 0.27 (30%) in RPBE. These are too few for a pass.", "A lower arrangement may exist. A fragment that is no step's reactant has seldom had such a start.", "Of 161 random states and tops on covered faces, a search twice as long from another seed found one lower by over 0.1 eV for 29 (18%), by 1.12 eV at most, and only a higher one for 25. It found one for 1 of the 2 that had none.", "In 14 random cases with no spin in the narrower cells, VASP's r²SCAN+rVV10 gave the saddles' heights over their two ends within 0.008 eV of this program's on average (1.0% of their mean size), and 0.04 eV at worst."], "search": "The learned potential PET-MAD relaxed 72 starts, and then 32 changes to the lowest. Some were set aside, as it bonded to a spectator (6 starts). Another learned potential relaxed the lowest again. DFT relaxed 5 of the proposed structures.", "reaction": "0.5 H2(g) → H*", "its_energy_eV": {"covered": {"rev-vdW-DF2": -0.38, "r²SCAN+rVV10": -0.5, "optB88-vdW": -0.35, "RPBE": -0.19, "range": "0.31 eV, 87% of their mean size (0.15 eV without RPBE)", "signs": "agree"}, "clean": {"rev-vdW-DF2": -0.5, "r²SCAN+rVV10": -0.62, "optB88-vdW": -0.47, "RPBE": -0.37}}, "rise_from_the_clean_face_eV": {"rev-vdW-DF2": 0.12, "r²SCAN+rVV10": 0.12, "optB88-vdW": 0.12, "RPBE": 0.19, "range": "0.07 eV, 51% of their mean size (0.00 eV without RPBE)", "signs": "agree"}, "in_rev-vdW-DF2": {"bonded": "H to 1 Ir", "bonded_on_the_clean_face": "H to 1 Ir", "bonds_to_the_slab_Å": {"H1–Ir(s)": [1.6]}, "bader_charge_e": -0.08, "work_function_eV": {"the_layer_alone": 6.23, "with_it": 6.23}, "wavenumbers_cm-1": "564 608 2103", "to_the_nearest_spectators_Å": ["H1–C(l) 2.76", "H1–C(l) 2.77", "H1–C(l) 2.79"], "structure_Å": "H1 0.00 0.00 1.39; Ir(s) 0.03 0.00 -0.21; C(l) 1.10 2.49 1.80; C(l) 1.09 -2.51 1.81; C(l) -2.75 0.00 1.84"}, "run_times": ["a search for a fragment's layers with the learned potential PET-MAD (136 atoms): 3,047 s on 16 vCPUs (AMD EPYC).", "anneals by molecular dynamics, and relaxations with a learned potential, and not DFT (112 atoms): 83 s on one shared H100.", "relaxations with a learned potential, and not DFT, 2 runs (112 to 113 atoms): 1 to 2 s each on one shared H100.", "rev-vdW-DF2 relaxation of a slab in our DFT code, 9 runs (112 to 113 atoms): 79 to 369 s each on 16 vCPUs (AMD EPYC, Intel Xeon).", "rev-vdW-DF2 single point on a slab in our DFT code, with a search for lower electronic states, 3 runs (112 to 113 atoms): 47 to 860 s each on 16 vCPUs (AMD EPYC, Intel Xeon).", "a search for a fragment's poses with the learned potential PET-MAD (97 atoms): 74 s on 16 vCPUs (Intel Xeon).", "a search for a fragment's poses among spectators with the learned potential PET-MAD (113 atoms): 386 s on 16 vCPUs (Intel Xeon).", "r²SCAN+rVV10 single point on a slab in our DFT code, with a search for lower electronic states, 2 runs (112 to 113 atoms): 358 to 511 s each on 16 vCPUs (AMD EPYC, Intel Xeon).", "optB88-vdW single point on a slab in our DFT code, with a search for lower electronic states, 2 runs (112 to 113 atoms): 72 to 126 s each on 16 vCPUs (AMD EPYC, Intel Xeon).", "RPBE single point on a slab in our DFT code, with a search for lower electronic states, 2 runs (112 to 113 atoms): 49 to 92 s each on 16 vCPUs (AMD EPYC, Intel Xeon).", "rev-vdW-DF2 force constants of an adsorbate by finite differences in our DFT code (113 atoms): 529 s on 16 vCPUs (Intel Xeon)."]}